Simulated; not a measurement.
{"formula": "LaBiCu2O2Se2", "space_group": "P4mm", "property": "effective masses", "method": {"name": "r²SCAN without spin–orbit coupling or phonons, as the bare bands' conductivity masses, averaged over each edge's carriers at 300 K", "program": "The DFT code and BoltzTraP2 26.3.1", "known_error": "Without spin–orbit coupling, masses in compounds of Tl, Pb, Bi, Po or At can be far off, and in our tests on two lead chalcogenides were about four times the measured ones or more."}, "notes": ["A carrier's mass is the harmonic mean over directions.", "The distance to the next band is the least at one k-point, among the states within 0.1 eV of the edge.", "Spin–orbit coupling on its heavy atoms can change the masses markedly.", "The remaining notes are on the crystal's structure and ground state.", "r²SCAN binds monovalent Cu in oxides too weakly against divalent Cu and the metal, by about 0.1 eV for each Cu atom in our test against measurement. So it makes Cu₂O unstable against CuO and Cu, though the real one is stable.", "The ground state's two gaps alone don't show whether spin–orbit coupling has inverted the bands.", "r²SCAN puts Cu's and Ag's filled d levels too high, so such a compound's gap is typically 0.6 to 1.1 eV too narrow, and can close.", "With spin–orbit coupling a gap in r²SCAN is usually too narrow, unless the bands are inverted, so it needn't be nearer the real one than the gap without."], "caution": "Some of these results are doubtful; see the notes after them.", "structure": {"cell": {"a": 3.994, "c": 8.902}, "sites": [["La", "1a", 0, 0, 0], ["Bi", "1b", 0.5, 0.5, 0.2795], ["Cu", "2c", 0.5, 0, 0.6483], ["O", "2c", 0.5, 0, 0.1498], ["Se", "1a", 0, 0, 0.4843], ["Se", "1b", 0.5, 0.5, 0.8223]], "relaxed_in": "r²SCAN", "starting_structure": "a calculated one from the Open Quantum Materials Database"}, "values": {"electron_mass_mₑ": 0.21, "electron_masses_by_direction_mₑ": {"in the ab plane": 0.16, "along c": 0.69}, "electron_density_of_states_mass_mₑ": 0.24, "effective_density_of_conduction_states_at_300_K_per_cm3": 3e+18, "conduction_bottom_at": "Z", "distance_to_the_next_conduction_band_eV": 1.31, "hole_mass_mₑ": 1.2, "hole_masses_by_direction_mₑ": {"in the ab plane": 0.84, "along c": 14}, "hole_density_of_states_mass_mₑ": 3.9, "effective_density_of_valence_states_at_300_K_per_cm3": 1.9e+20, "valence_top_at": "Γ", "distance_to_the_next_valence_band_eV": 0.0}, "ground_state": {"method": "r²SCAN", "program": "dft", "energy_above_hull_meV_per_atom": 8, "magnetic_order": "none"}, "notes_on_the_results": {"notes": ["Two bands meet at the valence top, to within 5 meV.", "Spin–orbit coupling may invert these bands, which would make these masses false."]}, "run_times": {"this_property": ["r²SCAN single point with band energies, 2 runs (8 atoms, 192 k-points): 12 s (bands at 50 k-points) and 18 s (bands at 149 k-points) on 4 vCPUs (AMD EPYC).", "r²SCAN single point with band energies, 4 runs (8 atoms, 192 k-points): from 11 s (bands at 250 k-points) to 14 s (bands at 320 k-points) on 16 vCPUs (AMD EPYC), summing to 49 s.", "BoltzTraP2, band interpolation and Boltzmann transport (8 atoms, 3 bands, 670 irreducible k-points): 27 s on 4 vCPUs (AMD EPYC).", "Together these used 17 vCPU-minutes."]}}